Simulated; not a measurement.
{"formula": "BaSe3", "space_group": "Pc", "property": "effective masses", "method": {"name": "r²SCAN+rVV10 without spin–orbit coupling or phonons, as the bare bands' conductivity masses, averaged over each edge's carriers at 300 K", "program": "The DFT code and BoltzTraP2 26.3.1", "known_error": "In our tests against HSE06 with spin–orbit coupling, r²SCAN's mean masses were 8% off for the electrons of 12 semiconductors and 13% off for the holes of nine, which were mostly too light."}, "notes": ["A carrier's mass is the harmonic mean over directions.", "The distance to the next band is the least at one k-point, among the states within 0.1 eV of the edge.", "Coordinates of k are in the reciprocal axes of the conventional cell."], "caution": "The crystal's structure or ground state is in some doubt; see the notes after the results.", "values": {"electron_mass_mₑ": 0.53, "electron_masses_by_direction_mₑ": {"at 9° from a": 0.21, "at 9° from the normal to the ab plane": 1.1, "along b": 9.9}, "electron_density_of_states_mass_mₑ": 1.5, "effective_density_of_conduction_states_at_300_K_per_cm3": 4.8e+19, "conduction_bottom_at": "zone-boundary point k = (0.5, 0.5, 0)", "distance_to_the_next_conduction_band_eV": 0.02, "hole_mass_mₑ": 0.73, "hole_masses_by_direction_mₑ": {"at 3° from a": 0.32, "at 3° from the normal to the ab plane": 1.4, "along b": 4.2}, "hole_density_of_states_mass_mₑ": 1.1, "effective_density_of_valence_states_at_300_K_per_cm3": 2.8e+19, "valence_top_at": "zone-boundary point k = (0.5, 0, 0)", "distance_to_the_next_valence_band_eV": 0.34}, "structure": {"cell": {"a": 5.429, "b": 7.577, "c": 7.882, "beta": 128.78}, "sites": [["Ba", "2a", 0, 0.2363, 0], ["Se", "2a", 0.0096, 0.2179, 0.5301], ["Se", "2a", 0.3996, 0.1053, 0.5078], ["Se", "2a", 0.6975, 0.4028, 0.2192]], "relaxed_in": "r²SCAN+rVV10", "starting_structure": "a calculated one from the Alexandria database"}, "ground_state": {"method": "r²SCAN+rVV10", "program": "dft", "energy_above_hull_meV_per_atom": 60, "magnetic_order": "none"}, "notes_on_the_results": {"notes": ["The remaining notes are on the crystal's structure and ground state.", "The crystal lies 60 meV per atom above another structure of this formula, a measured one (COD 7221478) in space group P-42_1m.", "At its size, the gap in r²SCAN+rVV10 is typically 20 to 40% too narrow, by our tests, and can be under half the real one."]}, "run_times": {"this_property": ["r²SCAN+rVV10 single point with band energies, 6 runs (8 atoms, 90 k-points): from 11 s (bands at 73 k-points) to 24 s (bands at 320 k-points) on 16 vCPUs (AMD EPYC), summing to 1.9 min.", "r²SCAN+rVV10 single point with band energies (8 atoms, 90 k-points, bands at 1 k-point): 12 s on 4 vCPUs (AMD EPYC).", "BoltzTraP2, band interpolation and Boltzmann transport (8 atoms, 4 bands, 657 irreducible k-points): 25 s on 4 vCPUs (Intel Xeon).", "Together these used 32 vCPU-minutes."]}}